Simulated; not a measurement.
{"formula": "KNaCa2Bi2", "space_group": "P4mm", "property": "relaxed structure and formation energy", "method": {"name": "r²SCAN+rVV10", "program": "our DFT code"}, "notes": ["A learned potential took the relaxation's first steps, and DFT finished it. No distortion of lower symmetry was looked for, except any that an order of spins or orbitals brings, so the crystal may be unstable against one.", "The values with spin–orbit coupling rest on a further run, with no atom moved. All the others leave it out. In our tests on six compounds, our DFT code and VASP differed by 0.01 eV per atom on average in the coupling's effect on the formation energy.", "The hull is built from a list of measured and predicted phases of these elements, in the same method. Most of those were relaxed by a learned potential and then loosely by DFT, which in a few left the potential's cell as it was.", "Without spin–orbit coupling, which lowers free atoms of Tl, Pb, Bi and Po, the cohesive energy is too high.", "A label such as Bi1 counts that element's sites, in the structure's order.", "The formation energy is relative to bcc K, bcc Na, fcc Ca and rhombohedral Bi.", "Our list of phases has no other structure of this formula, so none was compared.", "Without spin–orbit coupling, the gap in r²SCAN+rVV10 of a compound of Pb, Bi or Po can be far wider than the real one, as it is in PbTe and Bi₂Te₃.", "With spin–orbit coupling a gap in r²SCAN+rVV10 is usually too narrow, so it needn't be nearer the real one than the gap without."], "structure": {"cell": {"a": 5.3, "c": 8.127}, "sites": [["K", "1a", 0, 0, 0], ["Na", "1b", 0.5, 0.5, 0.2567], ["Ca", "2c", 0.5, 0, 0.6344], ["Bi", "1a", 0, 0, 0.4196], ["Bi", "1b", 0.5, 0.5, 0.8576]], "relaxed_in": "r²SCAN+rVV10", "before_relaxation": {"source": "a calculated one from the Open Quantum Materials Database", "space_group": "P4mm", "cell": {"a": 5.319, "c": 8.213}, "sites": [["K", "1a", 0, 0, 0], ["Na", "1b", 0.5, 0.5, 0.2648], ["Ca", "2c", 0.5, 0, 0.6344], ["Bi", "1a", 0, 0, 0.4185], ["Bi", "1b", 0.5, 0.5, 0.8586]]}}, "values": {"formation_energy_eV_per_atom": -0.783, "energy_above_hull_meV_per_atom": 74, "cohesive_energy_eV_per_atom": 2.71, "band_gap_eV": 1.16, "gap_is_direct": false, "least_direct_gap_eV": 1.3, "density_g_per_cm3": 4.07, "volume_Å3_per_atom": 38.05, "magnetic_order": "none", "formation_energy_with_spin_orbit_eV_per_atom": -0.766, "band_gap_with_spin_orbit_eV": 0.89, "least_direct_gap_with_spin_orbit_eV": 0.91, "dimensions_of_bonding": 3, "is_polar": true, "nearest_neighbours_Å": {"Ca–Bi": 3.17, "Na–Bi": 3.24, "K–Bi": 3.41}, "neighbours": {"K": "5 Bi (1 at 3.41 and 4 at 3.92 Å), 4 Ca at 3.98 Å and 4 Na at 4.29 Å", "Na": "5 Bi (1 at 3.24 and 4 at 3.97 Å), 4 Ca at 4.05 Å and 4 K at 4.29 Å", "Ca": "4 Bi (2 at 3.17 and 2 at 3.21 Å), 4 Ca at 3.75 Å, 2 K at 3.98 Å and 2 Na at 4.05 Å", "Bi1": "4 Ca at 3.17 Å, 1 K at 3.41 Å and 4 Na at 3.97 Å", "Bi2": "4 Ca at 3.21 Å, 1 Na at 3.24 Å and 4 K at 3.92 Å"}, "lowest_mixture_of_other_formulas": [{"formula": "KCaBi", "space_group": "Pnma", "share_of_atoms": 0.5, "formation_energy_eV_per_atom": -0.874, "structure_is_from": "our own calculations"}, {"formula": "NaCaBi", "space_group": "Pnma", "share_of_atoms": 0.5, "formation_energy_eV_per_atom": -0.839, "structure_is_by_analogy": true}], "energy_above_that_mixture_meV_per_atom": 74}, "notes_on_the_results": {"notes": ["No moments survive from a start with parallel spins.", "The band gap is indirect, from a point near k = (0.23, 0.23, 0.5) to Γ. The least direct gap lies at Γ. Here k is in the reciprocal axes of the conventional cell."], "on_the_method": {"known_error": "On compounds with a large volume per atom in our tests, it missed measured formation enthalpies by 0.06 eV per atom and volumes by 1.7% on average. Its competing phases and elements may have used any of our builds. Put on one zero, their energies agreed within 0.13 meV per atom in nine of ten, but about one magnetic run in fifty ended in another state."}}, "run_times": {"relaxation_and_ground_state": ["The learned potential PET-MAD, first guess at the structure, which DFT may not use (6 atoms): 8 s on 4 vCPUs (AMD EPYC).", "Our DFT code, r²SCAN+rVV10 single point, 2 runs (6 atoms, 36 k-points): 11 s and 17 s (spin-polarised) on 4 vCPUs (Intel Xeon).", "Our DFT code, r²SCAN+rVV10 relaxation, 2 runs (6 atoms): 11 s (36 k-points, 6 steps) and 27 s (150 k-points, 4 steps) on 4 vCPUs (Intel Xeon).", "Our DFT code, r²SCAN+rVV10 single point with band energies, 2 runs (6 atoms, 36 k-points): 9 s (bands at 10 k-points) and 12 s (bands at 46 k-points) on 4 vCPUs (Intel Xeon).", "Our DFT code, r²SCAN+rVV10+SOC single point with band energies (6 atoms, 36 k-points, bands at 12 k-points): 26 s on 4 vCPUs (Intel Xeon).", "Our DFT code, r²SCAN+rVV10+SOC single point with band energies (6 atoms, 36 k-points, with a search for the band edges over many further k-points): 7 s on 16 vCPUs (Intel Xeon).", "Together these used 9.9 vCPU-minutes."]}}